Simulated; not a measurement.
{"formula": "TiTa5Ir2", "space_group": "P-4m2", "property": "plasma frequency and Fermi velocity", "method": {"name": "r²SCAN", "program": "The DFT code and BoltzTraP2 26.3.1", "known_error": "In our tests on 28 metals, its plasma frequencies missed the measured ones by 13% in the median and were mostly too high, most of all in the magnets Fe and FeSn, at 1.7 and 2.6 times the measured."}, "notes": ["BoltzTraP2 interpolated the bands from 150 irreducible k-points. The sums over the Fermi surface are at 300 K, without spin–orbit coupling. The plasma frequency is Drude's, unscreened. All electrons are taken to have one mean free path λ, which isn't calculated. Correlations that make electrons heavier are left out."], "values": {"plasma_frequency_eV": 3.9, "rms_fermi_velocity_1e5_m_per_s": 4.3, "resistivity_times_mean_free_path_1e-16_ohm_m2": 15.4, "lowest_plasma_frequency_eV": 3.8, "highest_plasma_frequency_eV": 4.08, "resistivity_times_mean_free_path_along_best_axis_1e-16_ohm_m2": 13.6, "resistivity_times_mean_free_path_along_worst_axis_1e-16_ohm_m2": 16.5}, "structure": {"cell": {"a": 5.128, "c": 5.084}, "sites": [["Ti", "1a", 0, 0, 0], ["Ta", "1d", 0, 0, 0.5], ["Ta", "4k", 0.2501, 0.5, 0.2471], ["Ir", "2g", 0, 0.5, 0.749]], "relaxed_in": "r²SCAN", "starting_structure": "a calculated one from the Open Quantum Materials Database"}, "ground_state": {"method": "r²SCAN", "program": "dft", "energy_above_hull_meV_per_atom": 0, "magnetic_order": "none"}, "notes_on_the_results": {"notes": ["The plasma frequency is 3.80 eV in the ab plane and 4.08 along c, with a root mean square of 3.90. On their own k-mesh, these sums have 0.53 states per eV and atom at the Fermi level.", "The resistivity times λ is 16.5 × 10⁻¹⁶ Ω m² in the ab plane and 13.6 along c, with a harmonic mean of 15.4."]}, "run_times": {"this_property": ["r²SCAN single point with band energies, 2 runs (8 atoms, 320 k-points): 22 s (bands at 70 k-points) and 28 s (bands at 150 k-points) on 4 vCPUs (AMD EPYC).", "r²SCAN single point with band energies (8 atoms, 320 k-points, bands at 320 k-points): 12 s on 16 vCPUs (AMD EPYC).", "BoltzTraP2, band interpolation and Boltzmann transport, 2 runs (8 atoms): 5 s (6 bands, 70 irreducible k-points) and 5 s (5 bands, 150 irreducible k-points) on 4 vCPUs (Intel Xeon).", "Together these used 7.2 vCPU-minutes."]}}